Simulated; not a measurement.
{"material": "amorphous SrTiO₃", "defect": "interstitial Li", "method": "These results are calculated by density functional theory, in the hybrid HSE06 unless a key names another functional. The film is modelled by 6 periodic cells, with no surface, which were chosen from 8 for a low energy and a wide gap. First the learned potential PET-MAD-S 1.6 quenched them from the melt at about 60 K/ps, with springs to keep hot anions from pairing. r²SCAN then aged each by keeping whichever of over 100 local disturbances lowered it, and r²SCAN+rVV10 relaxed it to zero stress. Plain r²SCAN then relaxed its atoms once more. Each site is a random hollow of a cell. The film only relaxes about the defect, and isn't melted or annealed with it, so an impurity that was there during growth may be bonded otherwise. The search can move the defect by a bond or more, and to another place at each charge. Our plane-wave PAW DFT code relaxed each charge at fixed volume and spin, first in r²SCAN (500 eV) from distorted starts and from the neighbouring charges' structures, and then in HSE06 (450 eV) from the best of those, at Γ. Spin–orbit coupling and zero-point motion are left out. Charged cells have Kumagai and Oba's correction, and vertical levels that of Gake et al., both in our own code, with the film's dielectric constants from perturbation theory in r²SCAN, at Γ in one to three of its cells.", "known_error": "In our tests, mostly on vacancies, H and main-group guests in oxides and nitrides, a site's thermodynamic level in HSE06 moved by 0.05 eV in VASP at the same structures (root mean square), by 0.2 in a cell four times as large, and by 0.2 with 60% more starts, which moved a mean of six sites by 0.1. Most hardly moved, and a few by 1 eV or more. Those starts moved HSE06's vertical levels by 0.4 eV, and formation energies in both HSE06 and r²SCAN by 0.2, apart from two sites in Si₃N₄. Where we compared them, HSE06's gaps of such cells lay from about 1.5 eV under measured ones (SiO₂ and AlN) to about 1 over (Nb₂O₅), so whether a level near an edge is in a real film's gap isn't settled.", "check_against_measurements": "In HSE06, eleven vertical levels in amorphous oxides were 0.9 eV from measured absorption, photoemission and detrapping energies (root mean square), which misses our bar of 0.6, though an absorption also has the attraction that these leave out. The error in a change was 1.2 eV, against 2.1 for predicting none. HSE06's thermodynamic levels in two silicate glasses failed against redox potentials in melts: under 80% of pairs were in order, and changes were worse than predicting none. A melt compensates each charge and these cells don't, and the errors follow the defect's charge, by about 1 eV for each unit.", "definitions": "A level is the Fermi level at which two relaxed charges are equal in energy, whatever barrier lies between them. A vertical level keeps the atoms of its first charge, and has no attraction between electron and hole. Each method's edges are its own highest filled and lowest empty levels of the same cell with nothing added. They can be tail states, and they and the film's own traps can lie on the miscoordinated atoms that a fast quench leaves. U is the level at which a charge gains an electron less that at which it loses one. It is given only at sites where every carrier is on or beside the defect, and the spin on the Li changes in both steps with no bond between anions made or broken, so its mean needn't be the difference of the mean levels. A carrier counts as spread if under about half of it lies in a sphere of 15 atoms' volume. So small a cell can't hold a shallow, hydrogen-like state. A state with no unpaired electron is spin-restricted. Each method has its own state of each charge, which is the lowest that it found, except that one with a spread carrier has to be 0.7 eV lower to count, and one with a carrier trapped elsewhere 0.5 eV. Charges that weren't tried can be lower, as the film itself can trap further carriers. A bond is any contact within 0.45 Å of the covalent radii's sum that no third atom bridges at over 80°. Formation energies have the Fermi level at the method's own valence edge, and exchange atoms with bcc Li. They leave out what the glass itself gained, where undoing the defect shows a gain. If the Li held all the change, its formal valence would be the charge. An atom's spin or share is that in its Voronoi cell.", "charges_tried": ["+1", "0"], "site": "1 of 6", "place_angstrom": [3.66, 10.85, 4.47], "the_host_cells_atoms_by_number_of_bonds_in_r2scan": {"O": {"2": 1, "3": 10, "4": 48, "5": 4}, "Sr": {"5": 1, "6": 8, "7": 9, "8": 2, "9": 1}, "Ti": {"4": 3, "5": 17, "6": 1}}, "structure_before_relaxing_made_from_the_r2scan_host": {"lattice_angstrom": [[11.994, 0.197, -0.07], [0.201, 11.336, -0.005], [-0.07, -0.004, 11.372]], "positions_angstrom": {"O1": [6.09, 8.3, 1.31], "O2": [8.15, 10.13, 2.03], "O3": [11.66, 6.28, 7.57], "O4": [7.98, 3.08, 9.49], "O5": [3.28, 1.08, 1.84], "O6": [11.63, 4.36, 5.38], "O7": [2.01, 10.99, 9.02], "O8": [2.81, 3.85, 11.35], "O9": [4.29, 8.59, 3.77], "O10": [4.57, 6.21, 6.35], "O11": [7.09, 2.88, 3.78], "O12": [4.93, 10.62, 11.41], "O13": [2.31, 11.49, 6.18], "O14": [8.12, 6.04, 11.34], "O15": [1.12, 10.56, 0.79], "O16": [10.09, 4.33, 10.76], "O17": [11.24, 0.11, 7.97], "O18": [6.34, 3.1, 7.26], "O19": [0.9, 2.16, 8.48], "O20": [9.25, 8.57, 6.23], "O21": [9.56, 2.93, 4.23], "O22": [7.79, 4.93, 5.82], "O23": [4.37, 6.12, -0.12], "O24": [10.22, 0.07, 12.96], "O25": [8.97, 10.88, 7.54], "O26": [0.01, 1.77, 0.14], "O27": [7.5, 10.69, 4.61], "O28": [1.39, 10.62, 3.68], "O29": [10.06, -0.73, 5.0], "O30": [4.81, 1.34, 4.69], "O31": [5.45, 10.7, 2.8], "O32": [4.74, 3.23, 2.61], "O33": [8.25, 8.43, 8.92], "O34": [5.12, 7.76, 8.53], "O35": [9.58, 11.14, 10.25], "O36": [4.48, 2.45, 9.77], "O37": [12.39, 13.31, 2.86], "O38": [6.13, 3.93, 0.17], "O39": [0.68, 5.22, 2.01], "O40": [6.35, 1.45, 1.65], "O41": [8.4, 3.33, 1.28], "O42": [7.12, 8.16, 4.42], "O43": [5.22, 9.85, 6.03], "O44": [9.83, 8.31, 3.54], "O45": [2.27, 2.15, 4.55], "O46": [6.62, 10.97, 8.75], "O47": [-0.22, 1.33, 5.84], "O48": [4.57, 4.8, 8.81], "O49": [4.4, 1.14, 7.47], "O50": [8.0, 5.59, 8.46], "O51": [9.63, 3.23, 7.26], "O52": [2.21, 7.55, 1.83], "O53": [7.51, 9.99, 11.02], "O54": [2.61, 8.08, 7.53], "O55": [3.04, 5.38, 3.61], "O56": [10.24, 8.73, 0.45], "O57": [9.45, 5.47, 3.42], "O58": [0.33, 7.6, 9.86], "O59": [11.9, 8.99, 7.14], "O60": [0.78, 7.37, 4.32], "O61": [3.47, 3.27, 6.62], "O62": [6.75, 5.18, 2.92], "O63": [2.16, 5.92, 8.65], "Sr64": [9.96, 6.74, 9.65], "Sr65": [6.41, 1.33, 10.59], "Sr66": [4.73, 6.64, 2.34], "Sr67": [5.03, 4.28, 4.93], "Sr68": [2.3, 3.32, 2.38], "Sr69": [2.48, 8.97, 5.35], "Sr70": [6.99, 7.32, 6.85], "Sr71": [1.75, 6.1, 11.19], "Sr72": [6.67, 0.59, 6.54], "Sr73": [11.78, 9.18, 2.56], "Sr74": [-0.04, 9.91, 10.06], "Sr75": [8.47, 0.95, 3.17], "Sr76": [4.3, 10.08, 8.4], "Sr77": [3.23, 9.9, 1.84], "Sr78": [10.38, 2.11, 9.43], "Sr79": [2.38, 1.46, 10.65], "Sr80": [1.27, 4.2, 7.23], "Sr81": [10.74, 3.95, 1.96], "Sr82": [6.41, 7.42, 10.43], "Sr83": [8.27, 7.2, 2.15], "Sr84": [10.73, 6.7, 5.3], "Ti85": [4.41, 4.39, 10.7], "Ti86": [0.86, 7.32, 8.16], "Ti87": [8.32, 4.26, 11.03], "Ti88": [5.77, 9.5, 4.38], "Ti89": [11.96, 0.8, 1.38], "Ti90": [1.63, 6.36, 3.08], "Ti91": [0.91, 0.54, 7.72], "Ti92": [4.81, 1.26, 2.72], "Ti93": [3.47, 1.47, 5.9], "Ti94": [6.34, 10.05, 1.13], "Ti95": [9.3, 10.22, 0.55], "Ti96": [7.97, 4.0, 7.76], "Ti97": [8.2, 10.2, 9.12], "Ti98": [0.95, 0.9, 4.45], "Ti99": [10.62, 2.98, 5.68], "Ti100": [3.86, 6.63, 7.9], "Ti101": [8.18, 4.41, 4.14], "Ti102": [8.75, 9.27, 4.61], "Ti103": [10.47, 10.13, 6.71], "Ti104": [6.5, 3.46, 2.02], "Ti105": [4.69, 3.03, 8.06], "Li106": [3.66, 10.85, 4.47]}}, "gap_in_hse06_ev": 4.8, "gap_in_r2scan_ev": 3.48, "levels": [{"charges": "+1/0", "above_valence_edge_in_hse06_ev": 4.08, "below_conduction_edge_in_hse06_ev": 0.72, "above_valence_edge_in_r2scan_ev": 3.43, "notes_on_hse06": ["Here the spin changes on the atoms beside the Li, and hardly on the Li itself."]}], "vertical_levels": [{"from_charge": "0", "to_charge": "+1", "above_valence_edge_in_hse06_ev": 2.45, "below_conduction_edge_in_hse06_ev": 2.35}], "states_in_hse06": [{"charge": "+1", "unpaired_electrons": 0, "lowest_of_the_charges_tried_at_fermi_levels": "below 4.08 eV", "formation_energy_in_r2scan_ev": -3.08, "correction_included_in_hse06_ev": 0.13, "bonds_of_the_added_Li": "O at 1.85, O at 1.89, O at 2.00, O at 2.04 Å", "other_minima": [{"uncorrected_energy_over_this_in_hse06_ev": 0.25, "unpaired_electrons": 0}], "unpaired_electrons_tried_in_either_method": [0], "starts": {"HSE06": 2, "r²SCAN": 9}, "largest_force_ev_per_angstrom": 0.03, "relaxed_positions_of_atoms_that_moved_over_0.15_angstrom": {"O9": [3.99, 8.21, 3.81], "O10": [4.81, 6.55, 6.15], "O22": [7.97, 4.92, 5.91], "O23": [4.36, 6.16, -0.37], "O27": [7.67, 10.83, 4.77], "O29": [10.19, -0.84, 5.05], "O30": [4.82, 1.18, 4.61], "O31": [5.32, 10.72, 2.69], "O42": [6.99, 8.1, 4.7], "O43": [4.91, 9.64, 5.97], "O44": [9.61, 8.36, 3.61], "O48": [4.61, 4.82, 8.61], "O49": [4.53, 1.14, 7.37], "O50": [8.18, 5.47, 8.62], "O51": [9.61, 3.05, 7.31], "O52": [2.29, 7.47, 1.66], "O59": [12.05, 8.93, 6.96], "O60": [0.7, 7.42, 4.15], "Sr64": [10.02, 6.75, 9.85], "Sr66": [4.64, 6.47, 2.03], "Sr67": [4.95, 4.34, 4.81], "Sr69": [2.07, 9.11, 5.39], "Sr70": [7.38, 7.15, 7.1], "Sr72": [6.95, 0.74, 6.67], "Sr73": [11.55, 9.3, 2.7], "Ti88": [5.16, 8.13, 5.1], "Ti102": [8.6, 9.25, 4.76], "Li106": [5.81, 10.68, 4.47]}}, {"charge": "0", "unpaired_electrons": 1, "carriers": "on or beside the defect", "lowest_of_the_charges_tried_at_fermi_levels": "above 4.08 eV", "formation_energy_in_r2scan_ev": 0.36, "bonds_of_the_added_Li": "O at 1.95, O at 1.97, O at 2.03, O at 2.09 Å", "atoms_with_most_spin": [{"atom": "Ti98", "spin": 0.8, "from_the_added_atom_angstrom": 2.7, "bonds": "O at 1.89, O at 1.95, O at 1.95, O at 2.04, O at 2.18 Å"}], "unpaired_electrons_tried_in_either_method": [1], "starts": {"HSE06": 1, "r²SCAN": 22}, "largest_force_ev_per_angstrom": 0.039, "relaxed_positions_of_atoms_that_moved_over_0.15_angstrom": {"O1": [6.17, 8.26, 1.09], "O9": [4.54, 8.46, 3.56], "O10": [4.37, 6.37, 6.33], "O13": [2.47, 11.65, 6.31], "O15": [1.0, 10.45, 0.98], "O23": [4.24, 6.17, -0.25], "O26": [0.04, 1.63, -0.05], "O28": [1.92, 10.47, 3.94], "O29": [10.21, -0.82, 5.06], "O30": [4.58, 1.16, 4.65], "O35": [9.69, 11.02, 10.2], "O37": [12.5, 13.14, 2.75], "O38": [6.01, 4.07, 0.28], "O43": [5.05, 9.82, 5.81], "O45": [2.17, 2.47, 4.74], "O48": [4.72, 4.93, 8.81], "O49": [4.48, 1.34, 7.45], "O53": [7.52, 10.36, 11.03], "O55": [3.05, 5.54, 3.61], "O56": [10.09, 8.68, 0.45], "O59": [11.75, 8.99, 7.46], "O61": [3.62, 3.53, 6.64], "Sr64": [9.93, 6.86, 9.75], "Sr66": [4.73, 6.59, 2.09], "Sr67": [5.03, 4.53, 4.88], "Sr69": [2.91, 8.08, 5.22], "Sr73": [11.85, 9.4, 2.97], "Sr76": [4.24, 10.15, 8.26], "Sr82": [6.36, 7.18, 10.32], "Ti88": [5.9, 9.46, 4.27], "Ti93": [3.42, 1.74, 5.91], "Ti98": [1.14, 0.83, 4.52], "Ti105": [4.8, 3.14, 8.04], "Li106": [3.62, 10.77, 4.89]}}]}